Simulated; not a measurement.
{"formula": "Ta", "space_group": "Im-3m", "property": "sound speeds, the Debye temperature, and rough estimates of the thermal conductivity", "method": {"name": "Christoffel's equation for sound, starting from the crystal as relaxed in revTPSS", "program": "VASP 6.6.1", "run_in": "revTPSS", "by_quantity": ["Debye temperature, longitudinal speed of sound, transverse speed of sound: revTPSS, from the elastic constants"], "in_general": "The elastic constants, from strained cells in the ground state's own method, give the speeds and the Debye temperature. Cahill's model gives the conductivity of a glass, and Slack's formula a rough one for the crystal, with no scattering calculated and the anharmonicity guessed from Poisson's ratio. In our test on 51 measured crystals, with r²SCAN's elastic constants, Slack's was typically off by a factor of 2.6, either way. The ground state's own program gives the stresses. Our own scripts fit the elastic constants to them, and apply the published formulas."}, "structure": {"cell": {"a": 3.281}, "sites": [["Ta", "2a", 0, 0, 0]], "relaxed_in": "revTPSS", "starting_structure": "a measured one from the Crystallography Open Database"}, "values": {"longitudinal_sound_speed_of_a_polycrystal_in_km/s": 4.24, "shear_sound_speed_of_a_polycrystal_in_km/s": 2.06, "Debye_mean_of_the_sound_speeds_in_km/s": 2.3, "highest_sound_speed_in_any_direction_in_km/s": 4.36, "lowest_sound_speed_in_any_direction_in_km/s": 1.82, "acoustic_impedance_of_a_polycrystal_in_MRayl": 72.1, "Debye_temperature_from_the_elastic_constants_in_K": 263, "least_lattice_thermal_conductivity_at_300_K_by_Cahill's_model_in_W/(m_K)": 0.64, "lattice_thermal_conductivity_at_300_K_by_Slack's_formula_in_W/(m_K)": null}, "notes_on_the_results": {"notes": ["Sound, from the elastic constants by VASP's revTPSS: in a polycrystal 4.24 km/s lengthwise and 2.06 in shear, from a bulk modulus of 210 GPa, a shear modulus of 71.8 GPa and a density of 17.01 g/cm³. Its acoustic impedance is 72.1 MRayl.", "The three waves' speeds in km/s are 4.09, 2.23 and 2.23 along a. Over all directions they range from 1.82 to 4.36.", "Debye temperature: 263 K, from a mean speed of 2.30 km/s, which is over the single crystal's directions and weights the slowest waves most.", "Cahill's model gives 0.64 W/(m K) at 300 K for the conductivity that its lattice would have as a glass, which is roughly the least that it could have.", "In revTPSS it is a metal, whose electrons carry and scatter heat, so Slack's estimate is left out."]}, "run_times": {"this_calculation": ["The learned potential PET-OMat, finite-difference Hessian to precondition DFT's relaxation, 2 runs (1 atom): 1 s each on 4 vCPUs (Intel Xeon).", "VASP, revTPSS relaxation in a fixed cell for the elastic constants, 2 runs (1 atom, 29×29×29 k-mesh, 1 step): 2.1 min each on 16 vCPUs (AMD EPYC).", "Together these used 68 vCPU-minutes."]}}